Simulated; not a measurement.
{"material": "amorphous MgTiO₃ on GaN", "family": "amorphous insulators on GaN and silicon carbide", "design": {"channel": "GaN", "host": "Mg", "guest": "Ti", "share": 0.5, "nitrogen": 0}, "what": "one periodic stack of amorphous MgTiO₃ and GaN(0001), with two interfaces", "formula": "Ga120Mg24Ti24H18N120O81", "method": "Quenched from the melt with the learned potential PET-MAD, and partly relaxed in r²SCAN with the channel's inner planes held. The barriers use this stack's line-up, HSE06 edges for the channel, and dielectric-dependent PBE0 edges for the vibrating glass. The channel is two mirrored halves, whose backs are capped with hydrogen and face each other across a gap.", "check_against_measurements": {"summary": "Barriers for holes were compared with 18 photoemission values from three groups, mostly of simple oxides on GaN. A change of insulator within one group's values was 0.63 eV off, against 1.03 eV for predicting no change, but among the metal oxides alone it was hardly better than predicting no change. Barriers for electrons failed the same check (1.6 eV off, no better than no change), and oxynitrides, the interface's own dipole and the other properties are unchecked.", "properties": {"barrier for holes": {"bar": "missed, with an error in a change of 0.63 eV, where 0.5 was allowed and predicting no change gives 1.03", "least_change_taken_as_resolved": "0.65 eV"}}, "failed": {"barrier for electrons": "an error in a change of 1.63 eV, against a bar of 0.50 and 1.60 for predicting no change"}}, "known_limit": "Against 12 measured cases on GaN and SiC, ten of this method's conduction edges were within about 0.8 eV, as often high as low. MgO's was about 3 eV too low, and that of an oxide of Al and Ti 1.5 eV too high. So a change in the barrier for electrons between insulators was no better than predicting none.", "caveats": ["By our own rule, a cell is partly crystallised if its cations' strongest Bragg peak is over half a perfect crystal's. Glassy ones have 0.15 to 0.4 of it, and some lie between.", "The hybrid's gaps of these glasses can miss those of real films by about 2 eV either way. Silica's is 9.9 eV against a measured 8.9 (Afanas'ev and Stesmans, 2000), and MgO's barriers on GaN are 2.3 eV for holes and 0.1 for electrons, against a measured 1.2 and 2.8 (Supardan and colleagues, 2019)."], "against_photoemission": "This very pair wasn't compared. In the check's MgO on GaN, the insulator's conduction edge over the channel's valence edge is 2.91 eV below one group's measured value, and the barrier for holes is 1.12 eV above one group's measured value. In the check's TiO₂ on GaN, the insulator's conduction edge over the channel's valence edge is 0.53 eV above one group's measured value, and the barrier for holes is 0.34 eV above one group's measured value. This design may miss by another amount.", "quench_ps": 13.8, "partly_crystallised": false, "strongest_bragg_peak_of_the_cations": 0.486, "barriers_ev": {"electrons": 0.856, "holes": 1.225}, "r2scan_gap_at_one_k_point_ev": 2.274, "largest_force_left_ev_angstrom": 0.093, "structure_from_learned_potential": {"lattice_angstrom": [[9.567, 5.524, 0.0], [-9.567, 5.524, 0.0], [0.0, 0.0, 45.869]], "sites_fractional": [["Ga", 0.9984, 0.4995, 0.6115], ["Ga", 0.1635, 0.8316, 0.6111], ["Ga", 0.9979, 0.9973, 0.6125], ["Ga", 0.1624, 0.331, 0.611], ["Ga", 0.3323, 0.6637, 0.6122], ["Ga", 0.3304, 0.1642, 0.6128], ["Ga", 0.4967, 0.4984, 0.6121], ["Ga", 0.6652, 0.8315, 0.612], ["Ga", 0.4971, 0.9985, 0.6112], ["Ga", 0.665, 0.3339, 0.6117], ["Ga", 0.8332, 0.6655, 0.6104], ["Ga", 0.8317, 0.1666, 0.6111], ["N", 0.1661, 0.6655, 0.5979], ["N", 0.3306, 0.9986, 0.5976], ["N", 0.1639, 0.1641, 0.5982], ["N", 0.3304, 0.497, 0.5977], ["N", 0.4982, 0.8316, 0.5978], ["N", 0.497, 0.3316, 0.5982], ["N", 0.6644, 0.6641, 0.5977], ["N", 0.8326, 0.9993, 0.598], ["N", 0.6643, 0.1663, 0.5978], ["N", 0.8319, 0.4983, 0.5972], ["N", 0.9984, 0.8331, 0.5971], ["N", 0.9974, 0.3331, 0.5971], ["Ga", 0.1668, 0.6665, 0.5553], ["Ga", 0.333, 0.0001, 0.5552], ["Ga", 0.1664, 0.166, 0.5555], ["Ga", 0.3332, 0.4998, 0.5552], ["Ga", 0.4998, 0.833, 0.5553], ["Ga", 0.4995, 0.333, 0.5555], ["Ga", 0.6662, 0.6663, 0.5552], ["Ga", 0.8335, 0.9998, 0.5554], ["Ga", 0.6664, 0.1667, 0.5552], ["Ga", 0.8333, 0.4996, 0.5549], ["Ga", 0.0, 0.8337, 0.5549], ["Ga", 0.9997, 0.3334, 0.5549], ["N", 0.0, 0.5, 0.5411], ["N", 0.1667, 0.8333, 0.5411], ["N", 0.0, 0.0, 0.5411], ["N", 0.1667, 0.3333, 0.5411], ["N", 0.3333, 0.6667, 0.5411], ["N", 0.3333, 0.1667, 0.5411], ["N", 0.5, 0.5, 0.5411], ["N", 0.6667, 0.8333, 0.5411], ["N", 0.5, 0.0, 0.5411], ["N", 0.6667, 0.3333, 0.5411], ["N", 0.8333, 0.6667, 0.5411], ["N", 0.8333, 0.1667, 0.5411], ["Ga", 0.0, 0.5, 0.4984], ["Ga", 0.1667, 0.8333, 0.4984], ["Ga", 0.0, 0.0, 0.4984], ["Ga", 0.1667, 0.3333, 0.4984], ["Ga", 0.3333, 0.6667, 0.4984], ["Ga", 0.3333, 0.1667, 0.4984], ["Ga", 0.5, 0.5, 0.4984], ["Ga", 0.6667, 0.8333, 0.4984], ["Ga", 0.5, 0.0, 0.4984], ["Ga", 0.6667, 0.3333, 0.4984], ["Ga", 0.8333, 0.6667, 0.4984], ["Ga", 0.8333, 0.1667, 0.4984], ["N", 0.1667, 0.6667, 0.4845], ["N", 0.3333, 1.0, 0.4845], ["N", 0.1667, 0.1667, 0.4845], ["N", 0.3333, 0.5, 0.4845], ["N", 0.5, 0.8333, 0.4845], ["N", 0.5, 0.3333, 0.4845], ["N", 0.6667, 0.6667, 0.4845], ["N", 0.8333, 1.0, 0.4845], ["N", 0.6667, 0.1667, 0.4845], ["N", 0.8333, 0.5, 0.4845], ["N", 0.0, 0.8333, 0.4845], ["N", 1.0, 0.3333, 0.4845], ["Ga", 0.1667, 0.6667, 0.4418], ["Ga", 0.3333, 1.0, 0.4418], ["Ga", 0.1667, 0.1667, 0.4418], ["Ga", 0.3333, 0.5, 0.4418], ["Ga", 0.5, 0.8333, 0.4418], ["Ga", 0.5, 0.3333, 0.4418], ["Ga", 0.6667, 0.6667, 0.4418], ["Ga", 0.8333, 1.0, 0.4418], ["Ga", 0.6667, 0.1667, 0.4418], ["Ga", 0.8333, 0.5, 0.4418], ["Ga", 0.0, 0.8333, 0.4418], ["Ga", 1.0, 0.3333, 0.4418], ["N", 0.0, 0.5, 0.4279], ["N", 0.1667, 0.8333, 0.4279], ["N", 0.0, 0.0, 0.4279], ["N", 0.1667, 0.3333, 0.4279], ["N", 0.3333, 0.6667, 0.4279], ["N", 0.3333, 0.1667, 0.4279], ["N", 0.5, 0.5, 0.4279], ["N", 0.6667, 0.8333, 0.4279], ["N", 0.5, 0.0, 0.4279], ["N", 0.6667, 0.3333, 0.4279], ["N", 0.8333, 0.6667, 0.4279], ["N", 0.8333, 0.1667, 0.4279], ["Ga", 0.0, 0.5, 0.3852], ["Ga", 0.1667, 0.8333, 0.3852], ["Ga", 0.0, 0.0, 0.3852], ["Ga", 0.1667, 0.3333, 0.3852], ["Ga", 0.3333, 0.6667, 0.3852], ["Ga", 0.3333, 0.1667, 0.3852], ["Ga", 0.5, 0.5, 0.3852], ["Ga", 0.6667, 0.8333, 0.3852], ["Ga", 0.5, 0.0, 0.3852], ["Ga", 0.6667, 0.3333, 0.3852], ["Ga", 0.8333, 0.6667, 0.3852], ["Ga", 0.8333, 0.1667, 0.3852], ["N", 0.1667, 0.6667, 0.3713], ["N", 0.3333, 1.0, 0.3713], ["N", 0.1667, 0.1667, 0.3713], ["N", 0.3333, 0.5, 0.3713], ["N", 0.5, 0.8333, 0.3713], ["N", 0.5, 0.3333, 0.3713], ["N", 0.6667, 0.6667, 0.3713], ["N", 0.8333, 1.0, 0.3713], ["N", 0.6667, 0.1667, 0.3713], ["N", 0.8333, 0.5, 0.3713], ["N", 0.0, 0.8333, 0.3713], ["N", 1.0, 0.3333, 0.3713], ["H", 0.3333, 1.0, 0.349], ["H", 0.1667, 0.1667, 0.349], ["H", 0.3333, 0.5, 0.349], ["H", 0.5, 0.8333, 0.349], ["H", 0.6667, 0.6667, 0.349], ["H", 0.6667, 0.1667, 0.349], ["H", 0.8333, 0.5, 0.349], ["H", 0.0, 0.8333, 0.349], ["H", 1.0, 0.3333, 0.349], ["Ga", 0.0023, 0.501, 0.0005], ["Ga", 0.168, 0.8382, 0.0015], ["Ga", 0.9989, 0.0027, 0.9993], ["Ga", 0.1681, 0.3356, 0.9985], ["Ga", 0.3358, 0.6703, 0.0013], ["Ga", 0.334, 0.1688, 0.0005], ["Ga", 0.5006, 0.5025, 0.9994], ["Ga", 0.6707, 0.8367, 0.9988], ["Ga", 0.5017, 0.0052, 0.0015], ["Ga", 0.6683, 0.3361, 0.0004], ["Ga", 0.8333, 0.6702, 0.9991], ["Ga", 0.8353, 0.1706, 0.0018], ["N", 0.1676, 0.6695, 0.0142], ["N", 0.334, 0.004, 0.0151], ["N", 0.167, 0.1691, 0.0135], ["N", 0.334, 0.5016, 0.0136], ["N", 0.504, 0.8378, 0.0136], ["N", 0.5012, 0.3361, 0.0136], ["N", 0.6661, 0.6675, 0.0137], ["N", 0.8336, 0.0025, 0.0141], ["N", 0.6682, 0.1705, 0.0147], ["N", 0.8352, 0.5035, 0.0135], ["N", 0.9993, 0.8362, 0.0139], ["N", 0.0048, 0.3369, 0.0146], ["Ga", 0.1666, 0.6668, 0.0568], ["Ga", 0.3334, 0.0007, 0.0571], ["Ga", 0.1664, 0.167, 0.0562], ["Ga", 0.3333, 0.4996, 0.0563], ["Ga", 0.5013, 0.834, 0.0564], ["Ga", 0.5003, 0.3338, 0.0564], ["Ga", 0.6666, 0.6667, 0.0562], ["Ga", 0.8333, 0.9998, 0.0565], ["Ga", 0.667, 0.1673, 0.057], ["Ga", 0.8337, 0.5008, 0.0563], ["Ga", 0.9995, 0.8337, 0.0564], ["Ga", 0.0014, 0.3341, 0.0568], ["N", 0.0, 0.5, 0.0706], ["N", 0.1667, 0.8333, 0.0706], ["N", 0.0, 0.0, 0.0706], ["N", 0.1667, 0.3333, 0.0706], ["N", 0.3333, 0.6667, 0.0706], ["N", 0.3333, 0.1667, 0.0706], ["N", 0.5, 0.5, 0.0706], ["N", 0.6667, 0.8333, 0.0706], ["N", 0.5, 0.0, 0.0706], ["N", 0.6667, 0.3333, 0.0706], ["N", 0.8333, 0.6667, 0.0706], ["N", 0.8333, 0.1667, 0.0706], ["Ga", 0.0, 0.5, 0.1132], ["Ga", 0.1667, 0.8333, 0.1132], ["Ga", 0.0, 0.0, 0.1132], ["Ga", 0.1667, 0.3333, 0.1132], ["Ga", 0.3333, 0.6667, 0.1132], ["Ga", 0.3333, 0.1667, 0.1132], ["Ga", 0.5, 0.5, 0.1132], ["Ga", 0.6667, 0.8333, 0.1132], ["Ga", 0.5, 0.0, 0.1132], ["Ga", 0.6667, 0.3333, 0.1132], ["Ga", 0.8333, 0.6667, 0.1132], ["Ga", 0.8333, 0.1667, 0.1132], ["N", 0.1667, 0.6667, 0.1272], ["N", 0.3333, 1.0, 0.1272], ["N", 0.1667, 0.1667, 0.1272], ["N", 0.3333, 0.5, 0.1272], ["N", 0.5, 0.8333, 0.1272], ["N", 0.5, 0.3333, 0.1272], ["N", 0.6667, 0.6667, 0.1272], ["N", 0.8333, 1.0, 0.1272], ["N", 0.6667, 0.1667, 0.1272], ["N", 0.8333, 0.5, 0.1272], ["N", 0.0, 0.8333, 0.1272], ["N", 1.0, 0.3333, 0.1272], ["Ga", 0.1667, 0.6667, 0.1699], ["Ga", 0.3333, 1.0, 0.1699], ["Ga", 0.1667, 0.1667, 0.1699], ["Ga", 0.3333, 0.5, 0.1699], ["Ga", 0.5, 0.8333, 0.1699], ["Ga", 0.5, 0.3333, 0.1699], ["Ga", 0.6667, 0.6667, 0.1699], ["Ga", 0.8333, 1.0, 0.1699], ["Ga", 0.6667, 0.1667, 0.1699], ["Ga", 0.8333, 0.5, 0.1699], ["Ga", 0.0, 0.8333, 0.1699], ["Ga", 1.0, 0.3333, 0.1699], ["N", 0.0, 0.5, 0.1838], ["N", 0.1667, 0.8333, 0.1838], ["N", 0.0, 0.0, 0.1838], ["N", 0.1667, 0.3333, 0.1838], ["N", 0.3333, 0.6667, 0.1838], ["N", 0.3333, 0.1667, 0.1838], ["N", 0.5, 0.5, 0.1838], ["N", 0.6667, 0.8333, 0.1838], ["N", 0.5, 0.0, 0.1838], ["N", 0.6667, 0.3333, 0.1838], ["N", 0.8333, 0.6667, 0.1838], ["N", 0.8333, 0.1667, 0.1838], ["Ga", 0.0, 0.5, 0.2265], ["Ga", 0.1667, 0.8333, 0.2265], ["Ga", 0.0, 0.0, 0.2265], ["Ga", 0.1667, 0.3333, 0.2265], ["Ga", 0.3333, 0.6667, 0.2265], ["Ga", 0.3333, 0.1667, 0.2265], ["Ga", 0.5, 0.5, 0.2265], ["Ga", 0.6667, 0.8333, 0.2265], ["Ga", 0.5, 0.0, 0.2265], ["Ga", 0.6667, 0.3333, 0.2265], ["Ga", 0.8333, 0.6667, 0.2265], ["Ga", 0.8333, 0.1667, 0.2265], ["N", 0.1667, 0.6667, 0.2404], ["N", 0.3333, 1.0, 0.2404], ["N", 0.1667, 0.1667, 0.2404], ["N", 0.3333, 0.5, 0.2404], ["N", 0.5, 0.8333, 0.2404], ["N", 0.5, 0.3333, 0.2404], ["N", 0.6667, 0.6667, 0.2404], ["N", 0.8333, 1.0, 0.2404], ["N", 0.6667, 0.1667, 0.2404], ["N", 0.8333, 0.5, 0.2404], ["N", 0.0, 0.8333, 0.2404], ["N", 1.0, 0.3333, 0.2404], ["H", 0.3333, 1.0, 0.2627], ["H", 0.1667, 0.1667, 0.2627], ["H", 0.3333, 0.5, 0.2627], ["H", 0.5, 0.8333, 0.2627], ["H", 0.6667, 0.6667, 0.2627], ["H", 0.6667, 0.1667, 0.2627], ["H", 0.8333, 0.5, 0.2627], ["H", 0.0, 0.8333, 0.2627], ["H", 1.0, 0.3333, 0.2627], ["O", 0.4442, 0.4797, 0.7919], ["O", 0.8572, 0.3349, 0.8025], ["O", 0.9561, 0.3451, 0.7454], ["O", 0.9999, 0.8428, 0.9154], ["Mg", 0.6982, 0.2998, 0.8272], ["O", 0.9956, 0.498, 0.6522], ["O", 0.6129, 0.0102, 0.872], ["O", 0.6876, 0.6857, 0.9142], ["O", 0.5245, 0.8518, 0.7518], ["O", 0.1766, 0.692, 0.9185], ["O", 0.3385, 0.6785, 0.9608], ["Ti", 0.3491, 0.0439, 0.8263], ["Mg", 0.1488, 0.4588, 0.7374], ["O", 0.9759, 0.6615, 0.6973], ["Mg", 0.1666, 0.9285, 0.7379], ["O", 0.3259, 0.8416, 0.6931], ["Mg", 0.0035, 0.6793, 0.9387], ["Ti", 0.0001, 0.3247, 0.6751], ["O", 0.5235, 0.1182, 0.8221], ["Mg", 0.681, 0.5082, 0.9334], ["O", 0.779, 0.5028, 0.756], ["Mg", 0.1662, 0.1659, 0.6765], ["O", 0.4545, 0.5378, 0.8512], ["O", 0.3446, 0.954, 0.7516], ["Mg", 0.156, 0.0038, 0.939], ["O", 0.2825, 0.8626, 0.8058], ["O", 0.8587, 0.5019, 0.915], ["O", 0.4993, 0.6653, 0.6988], ["O", 0.6724, 0.1863, 0.9159], ["O", 0.8963, 0.151, 0.8557], ["O", 0.2451, 0.6344, 0.7617], ["O", 0.1582, 0.9716, 0.6958], ["O", 0.9931, 0.9848, 0.6536], ["O", 0.3795, 0.7242, 0.8615], ["O", 0.8357, 0.6742, 0.9587], ["O", 0.0223, 0.6609, 0.859], ["O", 0.6669, 0.8298, 0.6519], ["Mg", 0.5139, 0.6824, 0.9347], ["Ti", 0.7927, 0.1234, 0.8898], ["Ti", 0.3545, 0.3352, 0.9355], ["O", 0.495, 0.3224, 0.9181], ["Ti", 0.823, 0.665, 0.7318], ["O", 0.2087, 0.321, 0.8568], ["O", 0.9795, 0.1804, 0.6972], ["Mg", 0.1807, 0.5118, 0.9373], ["O", 0.2876, 0.9113, 0.8603], ["O", 0.3716, 0.9982, 0.9136], ["O", 0.4941, 0.0013, 0.6517], ["Ti", 0.2066, 0.1708, 0.8719], ["Ti", 0.5115, 0.1554, 0.9337], ["O", 0.1423, 0.3205, 0.6513], ["O", 0.1758, 0.3389, 0.9576], ["O", 0.6727, 0.3326, 0.9594], ["O", 0.9698, 0.806, 0.7501], ["Ti", 0.8251, 0.8295, 0.9322], ["Ti", 0.8242, 0.3551, 0.765], ["Mg", 0.5443, 0.7335, 0.8364], ["Mg", 0.9936, 0.3431, 0.8345], ["Mg", 0.9975, 0.1699, 0.9381], ["Mg", 0.2094, 0.7069, 0.8379], ["Ti", 0.3356, 0.9915, 0.6772], ["O", 0.0639, 0.9984, 0.8593], ["O", 0.163, 0.0968, 0.7517], ["O", 0.2197, 0.3752, 0.7653], ["Mg", 0.4994, 0.8327, 0.6738], ["O", 0.6855, 0.193, 0.7507], ["O", 0.3259, 0.1576, 0.653], ["O", 0.8544, 0.2026, 0.9623], ["Mg", 0.8271, 0.9966, 0.6727], ["O", 0.1538, 0.8279, 0.6516], ["O", 0.3667, 0.192, 0.8576], ["O", 0.3337, 0.656, 0.6525], ["O", 0.838, 0.0132, 0.9106], ["Mg", 0.4359, 0.3691, 0.8301], ["Mg", 0.6674, 0.6635, 0.6725], ["Mg", 0.9644, 0.9769, 0.7658], ["O", 0.1784, 0.5099, 0.8188], ["O", 0.462, 0.822, 0.9154], ["Ti", 0.3224, 0.8245, 0.9392], ["O", 0.6709, 0.974, 0.7004], ["Ti", 0.9059, 0.9971, 0.8385], ["O", 0.6709, 0.6628, 0.7491], ["O", 0.9708, 0.0497, 0.8037], ["O", 0.3279, 0.351, 0.695], ["O", 0.3094, 0.1802, 0.8042], ["Ti", 0.5953, 0.4738, 0.7741], ["O", 0.6964, 0.5111, 0.6973], ["O", 0.1945, 0.1811, 0.9126], ["O", 0.9386, 0.2974, 0.9113], ["O", 0.4933, 0.5011, 0.6527], ["O", 0.833, 0.3598, 0.8597], ["O", 0.8326, 0.1703, 0.6516], ["Ti", 0.8265, 0.4877, 0.6771], ["Ti", 0.4352, 0.8957, 0.8812], ["Ti", 0.3023, 0.513, 0.8717], ["O", 0.0018, 0.4955, 0.9597], ["Ti", 0.2883, 0.2512, 0.7697], ["O", 0.4823, 0.0162, 0.9618], ["Mg", 0.4902, 0.3282, 0.6765], ["O", 0.8361, 0.337, 0.6931], ["O", 0.836, 0.8027, 0.6985], ["Mg", 0.0821, 0.842, 0.8766], ["Ti", 0.3615, 0.82, 0.7726], ["O", 0.1675, 0.4892, 0.6953], ["O", 0.6681, 0.343, 0.6523], ["O", 0.4722, 0.3087, 0.7541], ["O", 0.6847, 0.8239, 0.9591], ["Mg", 0.4976, 0.1425, 0.7402], ["Mg", 0.1679, 0.6624, 0.6743], ["Ti", 0.8384, 0.3333, 0.9396], ["Ti", 0.3045, 0.5446, 0.7911], ["O", 0.7436, 0.8451, 0.8379], ["Mg", 0.8236, 0.1474, 0.729], ["O", 0.6248, 0.4147, 0.8085], ["O", 0.4902, 0.4939, 0.9583], ["Ti", 0.959, 0.5027, 0.8805], ["O", 0.8431, 0.6658, 0.6508], ["O", 0.4322, 0.7261, 0.8013], ["O", 0.1767, 0.8482, 0.9611], ["O", 0.8086, 0.9728, 0.7463], ["O", 0.3331, 0.1757, 0.9593], ["O", 0.3366, 0.4973, 0.9112], ["Mg", 0.6591, 0.167, 0.6732], ["O", 0.9951, 0.0067, 0.9591], ["Ti", 0.6484, 0.8391, 0.731], ["Ti", 0.9932, 0.8241, 0.6761], ["Ti", 0.3532, 0.5131, 0.6802], ["O", 0.4807, 0.1476, 0.697], ["O", 0.1177, 0.4891, 0.8737]]}, "structure_after_r2scan": {"lattice_angstrom": [[9.567, 5.524, 0.0], [-9.567, 5.524, 0.0], [0.0, 0.0, 45.869]], "sites_fractional": [["Ga", 0.9993, 0.4983, 0.6115], ["Ga", 0.1642, 0.8305, 0.611], ["Ga", 0.9985, 0.9961, 0.6122], ["Ga", 0.1626, 0.3302, 0.6112], ["Ga", 0.3329, 0.6625, 0.6124], ["Ga", 0.3309, 0.1631, 0.6127], ["Ga", 0.4971, 0.4972, 0.612], ["Ga", 0.6657, 0.8303, 0.612], ["Ga", 0.4979, 0.9973, 0.6111], ["Ga", 0.6655, 0.3331, 0.6112], ["Ga", 0.834, 0.6645, 0.6103], ["Ga", 0.8323, 0.1656, 0.6112], ["N", 0.167, 0.6646, 0.598], ["N", 0.3314, 0.9977, 0.5977], ["N", 0.1645, 0.1635, 0.5983], ["N", 0.3309, 0.4961, 0.5978], ["N", 0.4987, 0.8304, 0.5979], ["N", 0.4973, 0.3306, 0.5981], ["N", 0.6652, 0.663, 0.5978], ["N", 0.8332, 0.9983, 0.598], ["N", 0.6649, 0.1654, 0.5978], ["N", 0.8331, 0.4976, 0.5972], ["N", 0.9992, 0.8323, 0.5971], ["N", 0.998, 0.3321, 0.5972], ["Ga", 0.167, 0.6664, 0.5553], ["Ga", 0.3332, 0.0, 0.5552], ["Ga", 0.1665, 0.1661, 0.5555], ["Ga", 0.3331, 0.4996, 0.5553], ["Ga", 0.4998, 0.8328, 0.5554], ["Ga", 0.4994, 0.333, 0.5555], ["Ga", 0.6663, 0.6662, 0.5553], ["Ga", 0.8335, 0.9997, 0.5554], ["Ga", 0.6665, 0.1666, 0.5552], ["Ga", 0.8335, 0.4996, 0.5549], ["Ga", 0.0001, 0.8336, 0.5549], ["Ga", 0.9998, 0.3333, 0.555], ["N", 0.0, 0.5, 0.5411], ["N", 0.1667, 0.8333, 0.5411], ["N", 0.0, 0.0, 0.5411], ["N", 0.1667, 0.3333, 0.5411], ["N", 0.3333, 0.6667, 0.5411], ["N", 0.3333, 0.1667, 0.5411], ["N", 0.5, 0.5, 0.5411], ["N", 0.6667, 0.8333, 0.5411], ["N", 0.5, 0.0, 0.5411], ["N", 0.6667, 0.3333, 0.5411], ["N", 0.8333, 0.6667, 0.5411], ["N", 0.8333, 0.1667, 0.5411], ["Ga", 0.0, 0.5, 0.4984], ["Ga", 0.1667, 0.8333, 0.4984], ["Ga", 0.0, 0.0, 0.4984], ["Ga", 0.1667, 0.3333, 0.4984], ["Ga", 0.3333, 0.6667, 0.4984], ["Ga", 0.3333, 0.1667, 0.4984], ["Ga", 0.5, 0.5, 0.4984], ["Ga", 0.6667, 0.8333, 0.4984], ["Ga", 0.5, 0.0, 0.4984], ["Ga", 0.6667, 0.3333, 0.4984], ["Ga", 0.8333, 0.6667, 0.4984], ["Ga", 0.8333, 0.1667, 0.4984], ["N", 0.1667, 0.6667, 0.4845], ["N", 0.3333, 1.0, 0.4845], ["N", 0.1667, 0.1667, 0.4845], ["N", 0.3333, 0.5, 0.4845], ["N", 0.5, 0.8333, 0.4845], ["N", 0.5, 0.3333, 0.4845], ["N", 0.6667, 0.6667, 0.4845], ["N", 0.8333, 1.0, 0.4845], ["N", 0.6667, 0.1667, 0.4845], ["N", 0.8333, 0.5, 0.4845], ["N", 0.0, 0.8333, 0.4845], ["N", 1.0, 0.3333, 0.4845], ["Ga", 0.1667, 0.6667, 0.4418], ["Ga", 0.3333, 1.0, 0.4418], ["Ga", 0.1667, 0.1667, 0.4418], ["Ga", 0.3333, 0.5, 0.4418], ["Ga", 0.5, 0.8333, 0.4418], ["Ga", 0.5, 0.3333, 0.4418], ["Ga", 0.6667, 0.6667, 0.4418], ["Ga", 0.8333, 1.0, 0.4418], ["Ga", 0.6667, 0.1667, 0.4418], ["Ga", 0.8333, 0.5, 0.4418], ["Ga", 0.0, 0.8333, 0.4418], ["Ga", 1.0, 0.3333, 0.4418], ["N", 0.0, 0.5, 0.4279], ["N", 0.1667, 0.8333, 0.4279], ["N", 0.0, 0.0, 0.4279], ["N", 0.1667, 0.3333, 0.4279], ["N", 0.3333, 0.6667, 0.4279], ["N", 0.3333, 0.1667, 0.4279], ["N", 0.5, 0.5, 0.4279], ["N", 0.6667, 0.8333, 0.4279], ["N", 0.5, 0.0, 0.4279], ["N", 0.6667, 0.3333, 0.4279], ["N", 0.8333, 0.6667, 0.4279], ["N", 0.8333, 0.1667, 0.4279], ["Ga", 0.0, 0.5, 0.3852], ["Ga", 0.1667, 0.8333, 0.3852], ["Ga", 0.0, 0.0, 0.3852], ["Ga", 0.1667, 0.3333, 0.3852], ["Ga", 0.3333, 0.6667, 0.3852], ["Ga", 0.3333, 0.1667, 0.3852], ["Ga", 0.5, 0.5, 0.3852], ["Ga", 0.6667, 0.8333, 0.3852], ["Ga", 0.5, 0.0, 0.3852], ["Ga", 0.6667, 0.3333, 0.3852], ["Ga", 0.8333, 0.6667, 0.3852], ["Ga", 0.8333, 0.1667, 0.3852], ["N", 0.1667, 0.6667, 0.3713], ["N", 0.3333, 1.0, 0.3713], ["N", 0.1667, 0.1667, 0.3713], ["N", 0.3333, 0.5, 0.3713], ["N", 0.5, 0.8333, 0.3713], ["N", 0.5, 0.3333, 0.3713], ["N", 0.6667, 0.6667, 0.3713], ["N", 0.8333, 1.0, 0.3713], ["N", 0.6667, 0.1667, 0.3713], ["N", 0.8333, 0.5, 0.3713], ["N", 0.0, 0.8333, 0.3713], ["N", 1.0, 0.3333, 0.3713], ["H", 0.3333, 1.0, 0.349], ["H", 0.1667, 0.1667, 0.349], ["H", 0.3333, 0.5, 0.349], ["H", 0.5, 0.8333, 0.349], ["H", 0.6667, 0.6667, 0.349], ["H", 0.6667, 0.1667, 0.349], ["H", 0.8333, 0.5, 0.349], ["H", 0.0, 0.8333, 0.349], ["H", 1.0, 0.3333, 0.349], ["Ga", 0.0037, 0.501, 0.9992], ["Ga", 0.1682, 0.8382, 0.0022], ["Ga", 0.9987, 0.0022, 1.0], ["Ga", 0.169, 0.3352, 0.9981], ["Ga", 0.3331, 0.6687, 0.9999], ["Ga", 0.3351, 0.1689, 0.0003], ["Ga", 0.5013, 0.5023, 0.9996], ["Ga", 0.6704, 0.8355, 0.9987], ["Ga", 0.5012, 0.0048, 0.0013], ["Ga", 0.6701, 0.336, 0.0002], ["Ga", 0.8338, 0.6691, 0.9992], ["Ga", 0.8357, 0.1706, 0.0021], ["N", 0.1671, 0.6687, 0.0141], ["N", 0.3348, 0.0045, 0.0153], ["N", 0.1681, 0.1694, 0.0135], ["N", 0.3343, 0.5022, 0.0132], ["N", 0.5022, 0.8359, 0.013], ["N", 0.5029, 0.3361, 0.0135], ["N", 0.667, 0.667, 0.0138], ["N", 0.833, 0.0021, 0.0142], ["N", 0.6682, 0.1699, 0.0146], ["N", 0.8371, 0.5028, 0.0133], ["N", 0.9989, 0.8356, 0.0142], ["N", 0.006, 0.3375, 0.0143], ["Ga", 0.1665, 0.6664, 0.0566], ["Ga", 0.3335, 0.001, 0.0572], ["Ga", 0.1667, 0.1673, 0.0561], ["Ga", 0.3331, 0.4999, 0.0561], ["Ga", 0.5007, 0.8335, 0.056], ["Ga", 0.5005, 0.3338, 0.0563], ["Ga", 0.6668, 0.6666, 0.0562], ["Ga", 0.8331, 0.9997, 0.0566], ["Ga", 0.6668, 0.1672, 0.057], ["Ga", 0.8342, 0.5008, 0.0561], ["Ga", 0.9992, 0.8335, 0.0565], ["Ga", 0.0018, 0.3346, 0.0565], ["N", 0.0, 0.5, 0.0706], ["N", 0.1667, 0.8333, 0.0706], ["N", 0.0, 0.0, 0.0706], ["N", 0.1667, 0.3333, 0.0706], ["N", 0.3333, 0.6667, 0.0706], ["N", 0.3333, 0.1667, 0.0706], ["N", 0.5, 0.5, 0.0706], ["N", 0.6667, 0.8333, 0.0706], ["N", 0.5, 0.0, 0.0706], ["N", 0.6667, 0.3333, 0.0706], ["N", 0.8333, 0.6667, 0.0706], ["N", 0.8333, 0.1667, 0.0706], ["Ga", 0.0, 0.5, 0.1132], ["Ga", 0.1667, 0.8333, 0.1132], ["Ga", 0.0, 0.0, 0.1132], ["Ga", 0.1667, 0.3333, 0.1132], ["Ga", 0.3333, 0.6667, 0.1132], ["Ga", 0.3333, 0.1667, 0.1132], ["Ga", 0.5, 0.5, 0.1132], ["Ga", 0.6667, 0.8333, 0.1132], ["Ga", 0.5, 0.0, 0.1132], ["Ga", 0.6667, 0.3333, 0.1132], ["Ga", 0.8333, 0.6667, 0.1132], ["Ga", 0.8333, 0.1667, 0.1132], ["N", 0.1667, 0.6667, 0.1272], ["N", 0.3333, 1.0, 0.1272], ["N", 0.1667, 0.1667, 0.1272], ["N", 0.3333, 0.5, 0.1272], ["N", 0.5, 0.8333, 0.1272], ["N", 0.5, 0.3333, 0.1272], ["N", 0.6667, 0.6667, 0.1272], ["N", 0.8333, 1.0, 0.1272], ["N", 0.6667, 0.1667, 0.1272], ["N", 0.8333, 0.5, 0.1272], ["N", 0.0, 0.8333, 0.1272], ["N", 1.0, 0.3333, 0.1272], ["Ga", 0.1667, 0.6667, 0.1699], ["Ga", 0.3333, 1.0, 0.1699], ["Ga", 0.1667, 0.1667, 0.1699], ["Ga", 0.3333, 0.5, 0.1699], ["Ga", 0.5, 0.8333, 0.1699], ["Ga", 0.5, 0.3333, 0.1699], ["Ga", 0.6667, 0.6667, 0.1699], ["Ga", 0.8333, 1.0, 0.1699], ["Ga", 0.6667, 0.1667, 0.1699], ["Ga", 0.8333, 0.5, 0.1699], ["Ga", 0.0, 0.8333, 0.1699], ["Ga", 1.0, 0.3333, 0.1699], ["N", 0.0, 0.5, 0.1838], ["N", 0.1667, 0.8333, 0.1838], ["N", 0.0, 0.0, 0.1838], ["N", 0.1667, 0.3333, 0.1838], ["N", 0.3333, 0.6667, 0.1838], ["N", 0.3333, 0.1667, 0.1838], ["N", 0.5, 0.5, 0.1838], ["N", 0.6667, 0.8333, 0.1838], ["N", 0.5, 0.0, 0.1838], ["N", 0.6667, 0.3333, 0.1838], ["N", 0.8333, 0.6667, 0.1838], ["N", 0.8333, 0.1667, 0.1838], ["Ga", 0.0, 0.5, 0.2265], ["Ga", 0.1667, 0.8333, 0.2265], ["Ga", 0.0, 0.0, 0.2265], ["Ga", 0.1667, 0.3333, 0.2265], ["Ga", 0.3333, 0.6667, 0.2265], ["Ga", 0.3333, 0.1667, 0.2265], ["Ga", 0.5, 0.5, 0.2265], ["Ga", 0.6667, 0.8333, 0.2265], ["Ga", 0.5, 0.0, 0.2265], ["Ga", 0.6667, 0.3333, 0.2265], ["Ga", 0.8333, 0.6667, 0.2265], ["Ga", 0.8333, 0.1667, 0.2265], ["N", 0.1667, 0.6667, 0.2404], ["N", 0.3333, 1.0, 0.2404], ["N", 0.1667, 0.1667, 0.2404], ["N", 0.3333, 0.5, 0.2404], ["N", 0.5, 0.8333, 0.2404], ["N", 0.5, 0.3333, 0.2404], ["N", 0.6667, 0.6667, 0.2404], ["N", 0.8333, 1.0, 0.2404], ["N", 0.6667, 0.1667, 0.2404], ["N", 0.8333, 0.5, 0.2404], ["N", 0.0, 0.8333, 0.2404], ["N", 1.0, 0.3333, 0.2404], ["H", 0.3333, 1.0, 0.2627], ["H", 0.1667, 0.1667, 0.2627], ["H", 0.3333, 0.5, 0.2627], ["H", 0.5, 0.8333, 0.2627], ["H", 0.6667, 0.6667, 0.2627], ["H", 0.6667, 0.1667, 0.2627], ["H", 0.8333, 0.5, 0.2627], ["H", 0.0, 0.8333, 0.2627], ["H", 1.0, 0.3333, 0.2627], ["O", 0.454, 0.481, 0.7907], ["O", 0.8632, 0.3232, 0.8005], ["O", 0.9597, 0.3362, 0.7439], ["O", 0.9974, 0.8434, 0.9164], ["Mg", 0.7169, 0.3076, 0.8268], ["O", 0.9983, 0.496, 0.6521], ["O", 0.6146, 0.9989, 0.8725], ["O", 0.6878, 0.6808, 0.9144], ["O", 0.5275, 0.8372, 0.7526], ["O", 0.188, 0.7481, 0.9137], ["O", 0.3236, 0.6726, 0.9591], ["Ti", 0.36, 0.0491, 0.8276], ["Mg", 0.1551, 0.4535, 0.7391], ["O", 0.9767, 0.6579, 0.6973], ["Mg", 0.1732, 0.9269, 0.7378], ["O", 0.3271, 0.8382, 0.6928], ["Mg", 0.0068, 0.6821, 0.9387], ["Ti", 0.0018, 0.3238, 0.6761], ["O", 0.5358, 0.1312, 0.8252], ["Mg", 0.6856, 0.5079, 0.9331], ["O", 0.7866, 0.4979, 0.7547], ["Mg", 0.1665, 0.1637, 0.6765], ["O", 0.4431, 0.5238, 0.8494], ["O", 0.3504, 0.9456, 0.7506], ["Mg", 0.1542, 0.0043, 0.9403], ["O", 0.3009, 0.8726, 0.8056], ["O", 0.8665, 0.5025, 0.9133], ["O", 0.5008, 0.66, 0.6985], ["O", 0.6763, 0.1879, 0.9152], ["O", 0.8912, 0.1301, 0.8557], ["O", 0.2452, 0.6253, 0.7648], ["O", 0.1599, 0.9681, 0.6959], ["O", 0.9942, 0.9815, 0.6535], ["O", 0.3803, 0.718, 0.8628], ["O", 0.8368, 0.669, 0.9589], ["O", 0.0427, 0.6627, 0.8585], ["O", 0.6679, 0.8265, 0.6518], ["Mg", 0.5155, 0.6788, 0.9345], ["Ti", 0.793, 0.1114, 0.8902], ["Ti", 0.358, 0.337, 0.9351], ["O", 0.5021, 0.3243, 0.9183], ["Ti", 0.8332, 0.6611, 0.7311], ["O", 0.1805, 0.3125, 0.8596], ["O", 0.9799, 0.1744, 0.6968], ["Mg", 0.1803, 0.5008, 0.9344], ["O", 0.3001, 0.9167, 0.8601], ["O", 0.3876, 0.0096, 0.9125], ["O", 0.4963, 0.9986, 0.6516], ["Ti", 0.2011, 0.1682, 0.8725], ["Ti", 0.5163, 0.1617, 0.9333], ["O", 0.1429, 0.3196, 0.6515], ["O", 0.1766, 0.3357, 0.9571], ["O", 0.68, 0.3336, 0.9592], ["O", 0.9773, 0.8018, 0.7501], ["Ti", 0.8254, 0.8268, 0.9321], ["Ti", 0.8279, 0.347, 0.7634], ["Mg", 0.5447, 0.7272, 0.8388], ["Mg", 0.9927, 0.3187, 0.8325], ["Mg", 0.996, 0.165, 0.9386], ["Mg", 0.2263, 0.7183, 0.837], ["Ti", 0.3378, 0.9885, 0.6768], ["O", 0.0693, 0.9898, 0.8611], ["O", 0.1697, 0.0941, 0.7525], ["O", 0.2171, 0.3686, 0.7692], ["Mg", 0.5016, 0.8287, 0.6744], ["O", 0.688, 0.1851, 0.7496], ["O", 0.3262, 0.1546, 0.653], ["O", 0.8547, 0.2014, 0.9626], ["Mg", 0.8279, 0.9935, 0.6722], ["O", 0.1546, 0.8256, 0.6514], ["O", 0.3639, 0.1992, 0.8579], ["O", 0.3341, 0.6524, 0.6527], ["O", 0.8365, 0.0009, 0.9112], ["Mg", 0.4524, 0.3687, 0.8291], ["Mg", 0.6689, 0.6601, 0.6724], ["Mg", 0.9703, 0.9707, 0.7667], ["O", 0.1837, 0.5065, 0.8247], ["O", 0.4647, 0.8199, 0.9169], ["Ti", 0.3272, 0.8362, 0.9395], ["O", 0.6746, 0.9649, 0.7012], ["Ti", 0.9067, 0.978, 0.8402], ["O", 0.6782, 0.6579, 0.7481], ["O", 0.972, 0.0332, 0.8053], ["O", 0.3286, 0.3476, 0.6952], ["O", 0.3202, 0.183, 0.8043], ["Ti", 0.6028, 0.4728, 0.7732], ["O", 0.697, 0.5073, 0.6966], ["O", 0.1967, 0.1764, 0.9131], ["O", 0.9341, 0.2788, 0.9113], ["O", 0.4938, 0.4973, 0.6526], ["O", 0.8627, 0.3624, 0.8575], ["O", 0.8319, 0.1667, 0.6516], ["Ti", 0.8279, 0.4862, 0.6765], ["Ti", 0.4374, 0.8903, 0.8826], ["Ti", 0.2962, 0.5039, 0.8717], ["O", 0.006, 0.4964, 0.958], ["Ti", 0.2955, 0.2505, 0.7701], ["O", 0.4803, 0.016, 0.9617], ["Mg", 0.4911, 0.3256, 0.6764], ["O", 0.8377, 0.3356, 0.6925], ["O", 0.8386, 0.7993, 0.6984], ["Mg", 0.1054, 0.8385, 0.8808], ["Ti", 0.3689, 0.8157, 0.7728], ["O", 0.1684, 0.4851, 0.6962], ["O", 0.6686, 0.3411, 0.6519], ["O", 0.4776, 0.3047, 0.7539], ["O", 0.6826, 0.8184, 0.9594], ["Mg", 0.5005, 0.1379, 0.7395], ["Mg", 0.1688, 0.659, 0.6743], ["Ti", 0.8398, 0.3279, 0.9387], ["Ti", 0.3065, 0.5392, 0.7947], ["O", 0.7443, 0.8259, 0.84], ["Mg", 0.8244, 0.1355, 0.7287], ["O", 0.6378, 0.4172, 0.8077], ["O", 0.4903, 0.4922, 0.9587], ["Ti", 0.9732, 0.5071, 0.8806], ["O", 0.8452, 0.6638, 0.6506], ["O", 0.4322, 0.7208, 0.8036], ["O", 0.1764, 0.8486, 0.9621], ["O", 0.8138, 0.9658, 0.7471], ["O", 0.3359, 0.1756, 0.9594], ["O", 0.3498, 0.4878, 0.9105], ["Mg", 0.6611, 0.1682, 0.6721], ["O", 0.9938, 0.0052, 0.9599], ["Ti", 0.6556, 0.8307, 0.7314], ["Ti", 0.9959, 0.8242, 0.6758], ["Ti", 0.3541, 0.5094, 0.6802], ["O", 0.4826, 0.1448, 0.6966], ["O", 0.1366, 0.5061, 0.8895]]}, "definitions": "The barrier for holes is the channel's valence edge less the insulator's, and that for electrons is the insulator's conduction edge less the channel's. By our own rule, the glass's valence edge passes over one filled level for every 20 anions, which in oxides usually puts it 0.2 to 0.7 eV under the highest, and with nitrogen can put it further. Its conduction edge passes over up to as many empty levels that are spread over fewer than ten atoms.", "run_times": ["r²SCAN and HSE06 on the channel's crystal (4 atoms): 11 s on 16 vCPUs (Intel Xeon).", "melt, quench and vibrations of the glass with PET-MAD, 6 runs (115 atoms): 2,374 to 3,459 s each on 4 vCPUs (AMD EPYC).", "r²SCAN relaxation of the glass in the DFT code, 6 runs (115 atoms): 113 to 442 s each on 16 vCPUs (AMD EPYC, Intel Xeon).", "levels of the glass in the DFT code, once with HSE06 and twice with dielectric-dependent PBE0, 6 runs (115 atoms): 313 to 863 s each on 16 vCPUs (AMD EPYC, Intel Xeon).", "melt and quench of the insulator on the channel with PET-MAD, 10 runs (297 atoms): 1,488 to 5,029 s each on 16 vCPUs (AMD EPYC, Intel Xeon).", "r²SCAN relaxation of the stack in the DFT code, 10 runs (387 atoms): 340 to 1,315 s each on 16 vCPUs (AMD EPYC, Intel Xeon)."]}